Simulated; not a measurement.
{"formula": "DyAgSe2", "space_group": "P2_12_12_1", "property": "surface energy and band edges", "of": {"face": "(0 1 1)", "termination": "Ag, with Se at 0.19 Å beneath it as cut"}, "method": {"name": "r²SCAN on a slab, with HSE06 for the band edges that are marked so", "program": "our DFT code", "known_error": "In our tests on ten faces, ionisation energies were on average 0.4 eV off in HSE06 and 0.8 in r²SCAN, and up to 1.1 and 1.7 too low (MgO), and seven faces' affinities 0.3 and 0.4 eV off on average, and up to 0.9 and 1.2; the surface energy is untested."}, "notes": ["The band edges are the crystal's own, and leave out the face's states in the gap.", "The cut breaks 9.2 Ag–Se (2.71 to 2.74 Å) and 3.1 Dy–Se (2.85 Å) bonds per nm², for the two new faces together.", "The band edges leave out the 4f levels of Dy, which may really lie in the gap and set the ionisation energy or the affinity.", "The slab is bare and stoichiometric. A learned potential (PET-OMat) chose its cut and starting positions, from which r²SCAN relaxed it, with its middle held. A reconstruction may have been missed.", "The remaining notes are on the crystal's structure and ground state.", "A real form can lie above another if it is made at high pressure or temperature. DFT can also misrank two forms, as r²SCAN puts rutile above anatase, and hcp Co above bcc.", "Dy is calculated as trivalent, with its 4f electrons held in the core, so their moment and levels are left out. Its PAW file is pslibrary's, regenerated with an added f projector that was set by agreement with VASP.", "r²SCAN puts Cu's and Ag's filled d levels too high, so such a compound's gap is typically 0.6 to 1.1 eV too narrow, and can close."], "caution": "Some of these results are doubtful; see the notes after them.", "structure": {"cell": {"a": 4.233, "b": 6.807, "c": 13.758}, "sites": [["Ag", "4a", 0.0056, 0.2061, 0.3739], ["Dy", "4a", 0.2268, 0.7058, 0.3724], ["Se", "4a", 0.2276, 0.5893, 0.7261], ["Se", "4a", 0.2328, 0.9906, 0.526]], "relaxed_in": "r²SCAN", "starting_structure": "a calculated one from the Materials Project", "slab": {"atoms": 48, "thickness_A": 18.3, "surface_cell": {"a": 4.23, "b": 15.35, "gamma": 90.0}}}, "values": {"surface_energy_J_per_m2": 0.51, "ionisation_energy_eV": 5.48, "electron_affinity_eV": 3.92, "ionisation_energy_hse06_eV": 5.77, "electron_affinity_hse06_eV": 3.76, "gap_at_face_eV": 1.39, "empty_surface_states_below_conduction_bottom_eV": 0.17, "tensile_surface_stress_averaged_over_directions_N_per_m": -0.3, "outer_atoms_move_out_from_slab_middle_A": {"Ag": -1.09}}, "ground_state": {"method": "r²SCAN", "program": "our DFT code", "energy_above_hull_meV_per_atom": 10, "magnetic_order_without_4f_moments": "none"}, "notes_on_the_results": {"notes": ["Relaxing forms new Ag–Se bonds of 2.58 Å in place of severed ones.", "It moves Ag atoms by up to 1.5 Å, so the values are of a face that has rearranged, and may no longer end as it was cut.", "The remaining notes are on the crystal's structure and ground state.", "The crystal lies 10 meV per atom above another structure of this formula, one built by analogy with a form of DyAgTe₂, in space group P-42_1m."]}, "run_times": {"this_property": ["The learned potential PET-OMat, first guess at the structure, which DFT may not use (16 atoms): 8 s on 4 vCPUs (Intel Xeon).", "The learned potential PET-OMat, screening and relaxations of candidate slabs, 3 runs (at most 128 atoms): from 76 s (1 face) to 6.2 min (13 faces) on 16 vCPUs, summing to 9.2 min.", "Our DFT code, r²SCAN relaxation in a fixed cell, 8 runs (cell with vacuum): from 16 s (16 atoms, 12 k-points, 5 steps) to 2.2 min (48 atoms, 8 k-points, 6 steps) on 16 vCPUs, summing to 7.9 min.", "Our DFT code, r²SCAN single point, 9 runs: from 26 s (16 atoms, 6 k-points, cell with vacuum) to 50 s (32 atoms, 3 k-points, cell with vacuum) on 4 vCPUs (Intel Xeon), summing to 6.0 min.", "Our DFT code, r²SCAN single point, 6 runs (cell with vacuum): from 30 s (32 atoms, 10 k-points) to 78 s (48 atoms, 10 k-points) on 16 vCPUs (Intel Xeon), summing to 5.0 min.", "Our DFT code, r²SCAN single point with band energies, 4 runs (cell with vacuum): from 45 s (32 atoms, 15 k-points, bands at 26 k-points) to 2.1 min (48 atoms, 10 k-points, bands at 21 k-points) on 16 vCPUs, summing to 5.4 min.", "Our DFT code, r²SCAN single point with band energies, 2 runs (16 atoms, bands at 1 k-point): 27 s (24 k-points) and 29 s (30 k-points) on 4 vCPUs (Intel Xeon).", "Our DFT code, HSE06 single point with band energies (16 atoms, 24 k-points, bands at 2 k-points): 2.2 min on 16 vCPUs (AMD EPYC).", "Our DFT code, HSE06 single point, 4 runs (cell with vacuum): from 2.1 min (16 atoms, 6 k-points) to 17 min (32 atoms, 3 k-points) on 16 vCPUs, summing to 39 min.", "Together these used 19 vCPU-hours.", "These runs were for 4 cuts of its faces together."]}}